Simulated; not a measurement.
{"material": "amorphous Hf₅₇Si₃₄Sc₉ oxide", "family": "amorphous high-κ oxides", "design": {"base": "Hf", "second": "Si", "second_percent": 34, "third": "Sc", "third_percent": 9, "fourth": null, "fourth_percent": 0, "nitrogen": 0}, "nominal_atomic_percent": {"Hf": 19.29, "O": 66.16, "Sc": 3.05, "Si": 11.51}, "method": "One cell of this glass, which learned potentials quenched from the melt and DFT then relaxed. One cell's values scatter about the glass's. Springs kept the hot anions from pairing. So fast a quench leaves more disorder than a real glass has, and the composition may really crystallise or unmix. VASP then calculated the cells in r²SCAN+rVV10 at one k-point, without spin. A cell counts as relaxed if no force is over 0.15 eV/Å. A learned potential proposes how the ions follow a strain or a field, and directions in which it slides are pinned. That can leave one cell's modulus a fifth too high. The moduli are Voigt's averages, an upper bound. Neighbours are counted within 1.32 times the cation's usual distance to its three nearest anions, and their means are over the cations. The mean bond length averages each kind of bond's median. The formation energy is from the elements' crystals and molecules, whose runs had their own cutoff and k-meshes, with no correction. The electrons' responses are plain r²SCAN's. The spectrum is of independent electrons on a finer mesh, with the empty bands raised by HSE06's shift. Tauc's line is fitted where α is 30,000 to 200,000 per cm, and no gap is given where it ends well below the cells' lowest transitions. The index is at 633 nm, from ε∞ in a finite field, with that spectrum's dispersion.", "check_against_measurements": {"summary": "Against measurements on dense films and bulk glasses of oxides and oxynitrides, this method's mean error, and its root-mean-square error in a change, were: density 1% low and 5% (45 cases); Young's modulus 18% low and 21% (29 cases); index 1% high and 3% (34 cases); dielectric constant κ 3% low and 37% (76 cases); Tauc gap 13% low and 23% (31 cases, and 1 with no value). Over amorphous materials of all sorts, they were 1% high and 2% for 50 bond lengths, and 1% high and 13% for 53 coordination numbers. No formation energy or thermal conductivity was compared.", "properties": {"density": {"bar": "met", "least_change_taken_as_resolved": "12%"}, "Young's modulus": {"bar": "missed, with an error in a change of 21% (23% among films), against a bar of 11% and 64% for predicting no change", "least_change_taken_as_resolved": "26%"}, "refractive index": {"bar": "missed, with an error in a change of 4.1% among films, against a bar of 3.5% and 19% for predicting no change", "least_change_taken_as_resolved": "7%"}, "dielectric constant κ": {"bar": "missed, with an error in a change of 37% (45% among films), against a bar of 15% and 90% for predicting no change", "least_change_taken_as_resolved": "57%"}, "Tauc gap": {"bar": "missed, with an error in a change of 23%, against a bar of 9% and 39% for predicting no change", "least_change_taken_as_resolved": "26%"}, "mean bond length": {"bar": "missed, with an error in a change of 2.7% among films, against a bar of 2% and 22% for predicting no change", "least_change_taken_as_resolved": "4%"}, "mean coordination number": {"bar": "missed, with an error in a change of 13% (15% among films), against a bar of 10% and 69% for predicting no change", "least_change_taken_as_resolved": "17%"}}}, "atoms_in_the_cell": {"Hf": 20, "O": 67, "Sc": 2, "Si": 12}, "density_g_per_cm3": 6.544, "youngs_modulus_gpa": 114.339, "mean_coordination": 5.441, "mean_bond_length_angstrom": 1.985, "formation_energy_ev_per_atom": -3.432, "bulk_modulus_gpa": 76.691, "shear_modulus_gpa": 45.68, "failures": [], "structure_from_the_learned_potential": {"cubic_cell_side_angstrom": 10.986, "positions_angstrom": {"Hf": [[2.21, 10.927, 1.308], [8.449, 10.935, 1.337], [10.191, 5.416, 9.874], [2.703, 1.953, 3.722], [0.584, 5.741, 6.26], [7.186, 5.282, 1.328], [4.154, 3.186, 1.091], [1.457, 2.277, 9.896], [4.901, 7.405, 9.432], [7.326, 4.669, 7.904], [9.47, 8.021, 4.95], [9.216, 2.17, 9.24], [8.433, 10.963, 6.268], [5.249, 0.335, 3.74], [10.646, 8.295, 1.569], [4.867, 5.757, 6.411], [10.641, 0.445, 3.802], [5.946, 2.309, 6.141], [0.893, 10.45, 8.878], [8.259, 4.621, 4.835]], "O": [[10.973, 1.365, 8.653], [7.669, 7.82, 4.184], [5.781, 6.989, 2.524], [6.638, 9.715, 0.528], [7.118, 3.273, 1.48], [10.817, 3.47, 10.309], [6.085, 0.803, 10.291], [2.329, 9.127, 9.453], [9.64, 6.03, 5.632], [9.251, 10.063, 4.597], [9.902, 3.568, 4.453], [5.031, 9.528, 9.407], [5.304, 3.943, 7.12], [2.4, 3.858, 9.168], [1.155, 1.116, 2.591], [10.331, 9.205, 8.882], [0.97, 0.255, 10.766], [8.407, 0.831, 7.996], [10.43, 7.554, 3.291], [5.708, 9.448, 3.365], [5.877, 5.985, 8.536], [2.576, 0.904, 8.776], [4.401, 7.761, 7.375], [1.815, 10.056, 7.026], [2.778, 8.308, 5.307], [2.801, 5.5, 7.012], [0.882, 10.052, 4.552], [1.105, 2.072, 4.916], [8.869, 1.054, 10.861], [4.08, 10.649, 0.648], [0.359, 7.938, 6.078], [4.633, 2.005, 2.518], [8.749, 5.478, 0.233], [6.74, 0.519, 5.395], [9.145, 6.777, 8.582], [0.197, 3.802, 6.693], [5.27, 1.375, 7.912], [7.085, 2.959, 9.122], [6.934, 5.689, 6.102], [9.011, 1.558, 2.698], [1.556, 8.984, 1.343], [9.136, 4.197, 8.606], [4.767, 2.977, 10.22], [9.915, 1.32, 5.685], [4.183, 5.115, 4.661], [3.156, 6.343, 9.529], [7.961, 5.384, 3.057], [0.788, 5.861, 8.434], [2.794, 3.843, 2.829], [8.672, 8.917, 6.862], [4.32, 1.811, 5.053], [6.991, 2.93, 4.098], [10.191, 10.275, 2.096], [6.574, 7.122, 10.882], [7.755, 3.292, 6.446], [7.743, 8.834, 9.295], [6.802, 0.768, 2.389], [3.31, 0.042, 3.279], [3.117, 6.419, 2.605], [1.522, 5.475, 4.549], [4.553, 10.122, 6.105], [2.544, 2.137, 0.632], [0.237, 6.927, 0.108], [5.219, 7.6, 5.076], [4.067, 7.607, 0.473], [8.773, 8.668, 0.775], [4.948, 5.141, 1.136]], "Sc": [[2.081, 7.76, 10.745], [3.818, 10.686, 7.969]], "Si": [[5.36, 10.438, 10.737], [10.755, 2.766, 5.552], [4.424, 6.601, 1.681], [9.038, 8.375, 8.384], [5.744, 2.072, 9.344], [7.5, 2.266, 2.71], [2.871, 5.229, 3.724], [6.161, 7.99, 3.775], [7.475, 8.447, 10.832], [2.338, 5.312, 8.554], [4.229, 8.58, 5.956], [1.439, 9.137, 5.736]]}}, "structure_relaxed_by_dft": {"cubic_cell_side_angstrom": 10.875, "positions_angstrom": {"Hf": [[2.268, 10.493, 1.401], [8.246, 10.761, 1.411], [10.095, 5.188, 9.761], [2.574, 1.889, 3.482], [0.648, 5.659, 6.289], [7.028, 5.27, 1.153], [4.363, 3.098, 1.165], [1.49, 2.094, 9.987], [4.649, 7.444, 9.374], [7.406, 4.777, 7.894], [9.555, 8.143, 4.956], [9.14, 2.05, 9.186], [8.167, 0.112, 6.183], [5.173, 0.254, 3.855], [10.427, 8.111, 1.6], [4.912, 5.883, 6.505], [10.367, 0.495, 3.719], [5.771, 2.836, 5.768], [1.153, 10.174, 8.822], [8.235, 4.904, 4.669]], "O": [[0.039, 1.183, 8.736], [7.747, 7.486, 4.247], [5.849, 6.93, 2.502], [6.588, 9.751, 0.454], [6.716, 3.213, 1.389], [10.752, 3.346, 10.355], [5.906, 0.921, 10.019], [2.386, 8.652, 9.378], [9.641, 6.082, 5.601], [8.809, 10.068, 4.43], [9.765, 3.654, 4.416], [5.099, 9.367, 9.301], [5.354, 4.087, 7.269], [2.332, 3.548, 8.94], [1.076, 0.869, 2.514], [10.425, 8.948, 8.803], [1.16, 0.076, 10.702], [8.271, 0.766, 7.973], [10.407, 7.409, 3.335], [5.988, 9.378, 3.384], [5.85, 6.197, 8.404], [2.654, 0.83, 8.714], [4.199, 7.783, 7.257], [1.862, 10.12, 6.819], [2.758, 8.388, 5.076], [2.844, 5.441, 7.025], [0.418, 9.748, 4.628], [0.936, 1.973, 4.706], [8.708, 0.987, 10.833], [4.092, 10.527, 0.645], [0.488, 7.814, 6.208], [4.616, 1.982, 2.801], [8.282, 5.194, 10.584], [6.538, 0.919, 5.33], [9.044, 6.616, 8.349], [0.315, 3.698, 6.609], [5.219, 1.681, 7.623], [7.085, 3.035, 9.045], [6.893, 5.765, 6.039], [8.87, 1.657, 2.661], [1.483, 8.645, 1.354], [9.24, 3.995, 8.368], [4.699, 3.111, 10.086], [9.685, 1.359, 5.633], [4.377, 4.753, 4.8], [3.157, 5.983, 9.625], [8.12, 5.301, 2.701], [0.836, 5.703, 8.465], [2.867, 3.835, 2.809], [8.697, 8.933, 6.8], [3.876, 1.759, 5.224], [6.886, 3.203, 3.95], [10.019, 10.1, 2.084], [6.347, 7.118, 10.786], [7.655, 3.469, 6.3], [7.833, 8.744, 9.249], [6.684, 0.803, 2.454], [3.245, 10.787, 3.285], [3.297, 6.397, 2.915], [1.689, 5.347, 4.655], [4.622, 10.101, 5.836], [2.658, 2.063, 0.877], [0.027, 6.657, 0.202], [5.18, 7.555, 5.003], [3.886, 7.529, 0.591], [8.514, 8.422, 0.931], [4.849, 5.111, 1.188]], "Sc": [[1.915, 7.341, 10.668], [3.572, 0.677, 6.994]], "Si": [[5.292, 10.414, 10.493], [10.585, 2.77, 5.468], [4.404, 6.58, 1.773], [9.055, 8.252, 8.284], [5.662, 2.252, 9.116], [7.333, 2.327, 2.655], [3.052, 5.076, 3.863], [6.28, 7.871, 3.788], [7.325, 8.385, 10.716], [2.376, 5.067, 8.528], [4.169, 8.574, 5.842], [1.412, 9.051, 5.681]]}}, "run_times": ["melt and quench on the learned potential PET-MAD-S 1.6 (with VASP's single points, to correct its pressure), 6 runs (98 to 101 atoms): 6,146 to 6,949 s each on 4 vCPUs (AMD EPYC).", "r²SCAN+rVV10 relaxation in VASP, 6 runs (98 to 101 atoms): 450 to 6,605 s each on 16 vCPUs (AMD EPYC).", "r²SCAN response to a field in VASP, 4 runs (98 to 101 atoms): 1,652 to 2,692 s each on 16 vCPUs (AMD EPYC).", "r²SCAN+rVV10 force constants in VASP, 4 runs (98 to 101 atoms): 666 to 823 s each on 16 vCPUs (AMD EPYC).", "r²SCAN+rVV10 elastic constants in VASP, 6 runs (98 to 101 atoms): 1,010 to 1,615 s each on 16 vCPUs (AMD EPYC, Intel Xeon).", "HSE06 levels in VASP, 4 runs (98 to 101 atoms): 147 to 407 s each on 16 vCPUs (AMD EPYC, Intel Xeon).", "r²SCAN optical spectrum in VASP, 4 runs (98 to 101 atoms): 749 to 807 s each on 16 vCPUs (AMD EPYC, Intel Xeon)."]}